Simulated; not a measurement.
{"material": "amorphous Si₄₆Al₂₅Ti₂₀B₉ oxide", "family": "silicate glasses and oxynitrides", "design": {"base": "Si", "second": "Ti", "second_percent": 20, "third": "B", "third_percent": 9, "fourth": "Al", "fourth_percent": 25, "nitrogen": 0}, "nominal_atomic_percent": {"Al": 8.83, "B": 3.18, "O": 64.66, "Si": 16.25, "Ti": 7.07}, "method": "One cell of this glass, which learned potentials quenched from the melt and DFT then relaxed. One cell's values scatter about the glass's. Springs kept the hot anions from pairing. So fast a quench leaves more disorder than a real glass has, and the composition may really crystallise or unmix. VASP then calculated the cells in r²SCAN+rVV10 at one k-point, without spin. A cell counts as relaxed if no force is over 0.15 eV/Å. A learned potential proposes how the ions follow a strain or a field, and directions in which it slides are pinned. That can leave one cell's modulus a fifth too high. The moduli are Voigt's averages, an upper bound. Neighbours are counted within 1.32 times the cation's usual distance to its three nearest anions, and their means are over the cations. The mean bond length averages each kind of bond's median. The formation energy is from the elements' crystals and molecules, whose runs had their own cutoff and k-meshes, with no correction. The electrons' responses are plain r²SCAN's. The spectrum is of independent electrons on a finer mesh, with the empty bands raised by HSE06's shift. Tauc's line is fitted where α is 30,000 to 200,000 per cm, and no gap is given where it ends well below the cells' lowest transitions. The index is at 633 nm, from ε∞ in a finite field, with that spectrum's dispersion.", "check_against_measurements": {"summary": "Against measurements on dense films and bulk glasses of oxides and oxynitrides, this method's mean error, and its root-mean-square error in a change, were: density 1% low and 5% (45 cases); Young's modulus 18% low and 21% (29 cases); index 1% high and 3% (34 cases); dielectric constant κ 3% low and 37% (76 cases); Tauc gap 13% low and 23% (31 cases, and 1 with no value). Over amorphous materials of all sorts, they were 1% high and 2% for 50 bond lengths, and 1% high and 13% for 53 coordination numbers. No formation energy or thermal conductivity was compared.", "properties": {"density": {"bar": "met", "least_change_taken_as_resolved": "12%"}, "Young's modulus": {"bar": "missed, with an error in a change of 21% (23% among films), against a bar of 11% and 64% for predicting no change", "least_change_taken_as_resolved": "26%"}, "refractive index": {"bar": "missed, with an error in a change of 4.1% among films, against a bar of 3.5% and 19% for predicting no change", "least_change_taken_as_resolved": "7%"}, "dielectric constant κ": {"bar": "missed, with an error in a change of 37% (45% among films), against a bar of 15% and 90% for predicting no change", "least_change_taken_as_resolved": "57%"}, "Tauc gap": {"bar": "missed, with an error in a change of 23%, against a bar of 9% and 39% for predicting no change", "least_change_taken_as_resolved": "26%"}, "mean bond length": {"bar": "missed, with an error in a change of 2.7% among films, against a bar of 2% and 22% for predicting no change", "least_change_taken_as_resolved": "4%"}, "mean coordination number": {"bar": "missed, with an error in a change of 13% (15% among films), against a bar of 10% and 69% for predicting no change", "least_change_taken_as_resolved": "17%"}}}, "atoms_in_the_cell": {"Al": 8, "B": 4, "O": 64, "Si": 16, "Ti": 7}, "density_g_per_cm3": 2.492, "youngs_modulus_gpa": 62.667, "mean_coordination": 3.971, "mean_bond_length_angstrom": 1.669, "formation_energy_ev_per_atom": -3.019, "static_dielectric_constant": 5.473, "refractive_index": 1.619, "tauc_gap_ev": 4.902, "bulk_modulus_gpa": 32.558, "shear_modulus_gpa": 26.572, "electronic_dielectric_constant": 2.565, "hse06_gap_between_levels_at_gamma_ev": 4.271, "failures": [], "structure_from_the_learned_potential": {"cubic_cell_side_angstrom": 11.138, "positions_angstrom": {"Al": [[5.376, 5.262, 1.448], [3.57, 4.871, 6.268], [5.562, 6.455, 5.513], [7.776, 2.033, 3.293], [2.722, 7.142, 4.349], [8.383, 8.868, 0.395], [6.626, 9.304, 6.802], [2.284, 10.157, 4.723]], "B": [[1.124, 5.875, 2.889], [5.67, 9.021, 4.232], [6.644, 7.656, 9.26], [3.905, 2.882, 1.004]], "O": [[9.904, 0.021, 2.996], [4.31, 6.417, 0.754], [1.092, 10.217, 10.271], [4.574, 3.773, 1.751], [10.748, 10.034, 8.035], [8.461, 0.427, 8.755], [6.93, 1.389, 1.899], [0.48, 9.692, 1.728], [4.994, 1.374, 4.675], [5.99, 10.915, 6.593], [9.228, 4.701, 0.591], [3.117, 10.619, 3.276], [8.879, 5.657, 9.3], [4.47, 2.275, 11.034], [2.608, 2.547, 1.292], [1.109, 6.24, 4.403], [0.591, 10.003, 4.434], [9.798, 9.591, 10.926], [6.274, 8.423, 8.245], [2.755, 0.642, 5.806], [4.961, 5.759, 7.08], [2.77, 2.618, 3.923], [0.397, 5.314, 9.359], [3.29, 8.837, 1.224], [5.01, 10.765, 1.489], [7.461, 3.773, 3.044], [4.842, 8.604, 3.248], [7.535, 1.285, 4.803], [9.859, 1.075, 6.344], [4.513, 4.213, 9.053], [1.12, 8.06, 8.673], [7.464, 9.859, 1.436], [6.426, 2.108, 8.831], [6.166, 6.344, 9.395], [8.839, 6.028, 3.475], [10.806, 0.777, 0.628], [3.953, 5.969, 4.877], [2.013, 5.353, 6.885], [3.773, 3.169, 6.194], [2.178, 10.331, 7.869], [3.502, 6.589, 9.071], [9.254, 2.347, 2.251], [6.242, 10.242, 4.152], [3.676, 1.305, 8.315], [8.862, 7.261, 1.12], [2.829, 8.599, 5.205], [9.842, 8.483, 3.232], [6.786, 4.738, 0.378], [7.527, 7.911, 10.29], [1.175, 1.697, 7.648], [0.588, 1.988, 2.811], [9.992, 3.5, 8.164], [1.429, 4.524, 2.673], [6.275, 6.052, 2.707], [8.326, 9.51, 6.582], [6.892, 5.442, 5.142], [11.133, 6.367, 2.231], [10.351, 5.875, 7.084], [5.924, 8.23, 5.399], [1.821, 6.982, 0.049], [2.385, 6.801, 2.597], [8.269, 2.349, 10.654], [0.123, 3.615, 5.602], [6.658, 0.26, 10.668]], "Si": [[10.174, 5.08, 8.511], [4.808, 5.75, 8.724], [6.224, 0.425, 5.14], [4.051, 9.774, 2.3], [7.492, 1.262, 9.711], [10.804, 9.796, 3.16], [9.711, 7.019, 2.542], [10.471, 1.278, 2.131], [3.006, 7.256, 1.113], [1.846, 2.981, 2.655], [0.988, 9.661, 8.751], [7.377, 5.317, 3.618], [11.115, 10.331, 0.304], [6.537, 0.0, 1.14], [2.448, 0.728, 7.49], [3.597, 1.994, 5.116]], "Ti": [[4.724, 2.428, 9.282], [1.713, 6.581, 9.448], [8.109, 3.381, 0.963], [8.121, 5.938, 10.902], [9.287, 10.776, 7.352], [10.816, 2.434, 6.935], [0.502, 5.336, 5.934]]}}, "structure_relaxed_by_dft": {"cubic_cell_side_angstrom": 11.127, "positions_angstrom": {"Al": [[5.385, 5.268, 1.439], [3.559, 4.859, 6.249], [5.553, 6.45, 5.517], [7.74, 2.035, 3.287], [2.725, 7.134, 4.343], [8.368, 8.851, 0.407], [6.623, 9.295, 6.793], [2.296, 10.143, 4.738]], "B": [[1.129, 5.874, 2.884], [5.669, 9.01, 4.221], [6.633, 7.647, 9.262], [3.92, 2.879, 1.006]], "O": [[9.901, 0.013, 3.013], [4.305, 6.407, 0.738], [1.094, 10.198, 10.267], [4.593, 3.776, 1.749], [10.724, 10.053, 8.041], [8.454, 0.447, 8.723], [6.901, 1.387, 1.898], [0.484, 9.674, 1.742], [4.994, 1.375, 4.651], [5.969, 10.901, 6.584], [9.237, 4.71, 0.615], [3.12, 10.6, 3.284], [8.867, 5.651, 9.294], [4.494, 2.26, 11.03], [2.616, 2.555, 1.285], [1.11, 6.25, 4.389], [0.602, 9.986, 4.454], [9.792, 9.554, 10.927], [6.296, 8.423, 8.241], [2.766, 0.635, 5.804], [4.942, 5.749, 7.074], [2.76, 2.6, 3.915], [0.398, 5.287, 9.354], [3.284, 8.833, 1.208], [4.997, 10.754, 1.47], [7.445, 3.773, 3.034], [4.847, 8.594, 3.226], [7.53, 1.287, 4.804], [9.868, 1.082, 6.303], [4.47, 4.215, 9.06], [1.086, 8.044, 8.661], [7.456, 9.851, 1.444], [6.425, 2.134, 8.825], [6.138, 6.34, 9.388], [8.843, 6.004, 3.483], [10.775, 0.761, 0.633], [3.951, 5.957, 4.863], [2.003, 5.336, 6.862], [3.771, 3.158, 6.188], [2.161, 10.317, 7.853], [3.477, 6.608, 9.047], [9.227, 2.333, 2.259], [6.239, 10.233, 4.14], [3.691, 1.288, 8.306], [8.848, 7.253, 1.139], [2.848, 8.585, 5.212], [9.846, 8.459, 3.261], [6.8, 4.746, 0.378], [7.508, 7.894, 10.305], [1.188, 1.712, 7.64], [0.579, 1.995, 2.797], [9.974, 3.485, 8.148], [1.444, 4.524, 2.671], [6.277, 6.062, 2.701], [8.321, 9.516, 6.542], [6.88, 5.433, 5.143], [11.126, 6.36, 2.219], [10.332, 5.876, 7.077], [5.917, 8.221, 5.391], [1.797, 6.976, 0.06], [2.396, 6.8, 2.593], [8.269, 2.352, 10.653], [0.135, 3.623, 5.585], [6.667, 0.257, 10.649]], "Si": [[10.164, 5.065, 8.499], [4.779, 5.751, 8.717], [6.218, 0.423, 5.132], [4.045, 9.764, 2.288], [7.492, 1.273, 9.698], [10.802, 9.779, 3.178], [9.706, 7.003, 2.55], [10.451, 1.27, 2.136], [3.002, 7.251, 1.103], [1.842, 2.98, 2.647], [0.974, 9.648, 8.744], [7.369, 5.315, 3.618], [11.104, 10.307, 0.312], [6.527, 0.0, 1.134], [2.451, 0.726, 7.485], [3.597, 1.985, 5.105]], "Ti": [[4.719, 2.432, 9.276], [1.695, 6.577, 9.451], [8.119, 3.386, 0.971], [8.132, 5.941, 10.901], [9.278, 10.786, 7.315], [10.817, 2.44, 6.915], [0.489, 5.348, 5.916]]}}, "run_times": ["melt and quench on the learned potential PET-MAD-S 1.6 (with VASP's single points, to correct its pressure), 6 runs (99 to 102 atoms): 6,789 to 8,292 s each on 4 vCPUs (AMD EPYC).", "r²SCAN+rVV10 relaxation in VASP, 6 runs (99 to 102 atoms): 540 to 2,110 s each on 16 vCPUs (AMD EPYC).", "r²SCAN response to a field in VASP, 4 runs (99 to 102 atoms): 1,125 to 2,025 s each on 16 vCPUs (AMD EPYC, Intel Xeon).", "r²SCAN response to a field in VASP (again, by damped steps, as the Born charges had missed their sum rule) (99 atoms): 1,658 s on 16 vCPUs (AMD EPYC).", "r²SCAN+rVV10 force constants in VASP, 4 runs (99 to 102 atoms): 572 to 736 s each on 16 vCPUs (AMD EPYC, Intel Xeon).", "r²SCAN+rVV10 elastic constants in VASP, 5 runs (99 to 102 atoms): 858 to 1,078 s each on 16 vCPUs (AMD EPYC, Intel Xeon).", "HSE06 levels in VASP, 4 runs (99 to 102 atoms): 143 to 171 s each on 16 vCPUs (AMD EPYC, Intel Xeon).", "r²SCAN optical spectrum in VASP, 4 runs (99 to 102 atoms): 467 to 675 s each on 16 vCPUs (AMD EPYC, Intel Xeon).", "r²SCAN+rVV10 elastic constants in VASP, with no result: 1,129 s on 16 vCPUs (AMD EPYC)."]}